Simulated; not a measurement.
{"formula": "CrRh2Ir", "space_group": "Ama2", "property": "magnetic ground state among collinear orders", "method": {"name": "r²SCAN", "program": "dft", "known_error": "On metals of V to Ni other than oxides and halides in our tests, it told rightly whether a magnet has a net moment or is an antiferromagnet in 82 of 96, made strong magnets' net moments 14% too large on average, and gave moments to 13 of 22 that have no magnetic order. Its competing phases and elements may have used any of our builds. Put on one zero, their energies agreed within 0.13 meV per atom in nine of ten, but about one magnetic run in fifty ended in another state."}, "notes": ["The moments are spins alone, and a site's is that within a sphere whose radius is about 0.4 of its atom's shortest bond.", "The values with spin–orbit coupling rest on a further run, with no atom moved and the spins started along c. All the others leave it out.", "r²SCAN puts the magnetic metals Cr, Fe and Co too low in energy beside many of their compounds, so one that has been made can seem unstable, most of all where that element is among its competing phases.", "Plain r²SCAN's moments in the antiferromagnetic metals that we tested were about right where the measured ones are large, but 1 to 2 μB too high where those are about 2 μB or less. Plain r²SCAN also gives moments, small or large, to many metals that have no magnetic order."], "caution": "Some of these results are doubtful; see the notes after them.", "structure": {"cell": {"a": 4.299, "b": 9.343, "c": 5.406}, "sites": [["Cr", "4b", 0.25, 0.1663, 0], ["Rh", "4b", 0.25, 0.1684, 0.5002], ["Rh", "4b", 0.25, 0.4159, 0.2516], ["Ir", "4b", 0.25, 0.4157, 0.7475]], "relaxed_in": "r²SCAN", "starting_structure": "a calculated one from the Open Quantum Materials Database"}, "values": {"magnetic_order": "antiferromagnetic", "kind_of_order_is_decided_in_this_method": true, "net_moment_μB_per_formula_unit": 0.0, "site_moments_μB": {"Cr": [2.4, -2.4]}, "with_spin_orbit": {"sizes_of_spin_moments_μB": {"Cr": 2.41}}, "without_it_on_the_same_k_points": {"sizes_of_spin_moments_μB": {"Cr": 2.41}}, "list_of_orders": [{"order": "the ground state's order (spins opposed in half of the Cr–Cr pairs at 3.79 Å and none at 5.41 Å)", "energy_meV_per_magnetic_atom": -15.4}, {"order": "parallel spins", "energy_meV_per_magnetic_atom": 0}, {"order": "spins opposed in all of the Cr–Cr pairs at 3.79 Å and none at 5.41 Å", "energy_meV_per_magnetic_atom": 16.6}, {"order": "spins opposed in half of the Cr–Cr pairs at 3.79 Å and 2/3 at 5.41 Å", "energy_meV_per_magnetic_atom": 53}]}, "ground_state": {"method": "r²SCAN", "program": "dft", "energy_above_hull_meV_per_atom": 25}, "notes_on_the_results": {"notes": ["By their coarse meshes of k-points, the list's energies can be several meV off.", "Spins are opposed in half of the Cr–Cr pairs at 3.79 Å and in all at 4.30 Å. The spins form (100) layers 2.1 Å apart, two up and two down.", "This is the lowest state found from 11 collinear starts. The list's distances and energies, per Cr, are from rougher runs with fewer k-points, on the structure relaxed from parallel spins. With the two compared states relaxed and with the full k-points, this state lies 17.7 meV per Cr below parallel spins. The list leaves out further states, from +57 up.", "In its magnetic order, a distortion shifts atoms by up to 0.02 Å, which is averaged out in the structure that is given."]}}